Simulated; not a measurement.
{"formula": "GdFe3(BO3)4", "space_group": "R32", "property": "relaxed structure and ground state", "method": {"name": "PBE+U (U = 3.5 eV on Fe)", "program": "dft", "in_general": "The crystal is relaxed with density functional theory in a plane-wave PAW code, using PBE+U, with spin. That is PBE, a GGA functional, with Dudarev's U of 2.4 eV on V, 2.8 eV on Cr, 3.9 eV on Mn, 3.5 eV on Fe, 3.32 eV on Co, 6.2 eV on Ni, 4.38 eV on Mo and 6.2 eV on W. DFT starts from a learned potential's guess (PET-MAD or PET-OMat) where that lies near the starting structure, and from the starting structure too where the guess goes far. A few collinear magnetic orders are tried wherever a moment survives, and the relaxation keeps the starting symmetry unless such an order, or an order of the orbitals, lowers it. All this is at 0 K, for perfectly ordered crystals, without zero-point energy, spin–orbit coupling or long-range dispersion forces. Each U acts on the metal's d orbitals, made orthogonal to its neighbours' orbitals. The values are those that Wang et al. use (2021, Sci. Rep. 11, 15496), but we refitted V's, Cr's and Fe's to measured enthalpies, since theirs act on other orbitals and are too strong on these. With a U the d electrons can settle in several states. So where a magnetic ion's electrons have a choice of orbitals, or a magnet has little or no gap, the DFT code searches for the lowest state within the cell. Where its orbitals have less symmetry than the crystal, the atoms are free to follow.", "caveats": ["The reference energies of O₂, F₂, Cl₂ and each metal with a U, and most values of U, were fitted to measured formation enthalpies, which may have included this crystal's."]}, "values": {"volume_Å3_per_atom": 10.38, "density_g_per_cm3": 4.48, "formation_energy_eV_per_atom": -2.466, "band_gap_eV": 2.04, "least_direct_gap_eV": 2.04, "magnetic_order": "antiferromagnetic", "net_spin_moment_μB_per_formula_unit": 0.0, "largest_atomic_spin_moment_μB": 6.82}, "structure": {"cell": {"a": 9.655, "c": 7.712}, "sites": [["Gd", "3a", 0, 0, 0], ["Fe", "9d", 0.5474, 0, 0], ["B", "3b", 0, 0, 0.5], ["B", "9e", 0.45, 0, 0.5], ["O", "9e", 0.5933, 0, 0.5], ["O", "9e", 0.8565, 0, 0.5], ["O", "18f", 0.0222, 0.2097, 0.1822]], "relaxed_in": "PBE+U (U = 3.5 eV on Fe)", "starting_structure": "a measured one from the Crystallography Open Database", "before_relaxation": {"space_group": "R32", "cell": {"a": 9.52, "c": 7.544}, "sites": [["Gd", "3a", 0, 0, 0], ["Fe", "9d", 0.5499, 0, 0], ["B", "3b", 0, 0, 0.5], ["B", "9e", 0.4474, 0, 0.5], ["O", "9e", 0.5913, 0, 0.5], ["O", "9e", 0.8558, 0, 0.5], ["O", "18f", 0.0254, 0.2125, 0.1824]]}}, "measured": ["Measured at 297 K: a = 9.520 Å and c = 7.544 Å (Klimin et al., Acta Crystallographica B, 2005; COD 2100206). The relaxed volume is 5.2% larger. In the measured cell, the relaxed fractional coordinates put every atom within 0.03 Å of its measured place."], "notes_on_the_results": {"notes": ["Relaxed GdFe₃(BO₃)₄: space group R32, 20 atoms in the primitive cell, 10.38 Å³ per atom, 4.48 g/cm³", "Neighbours: Gd has 6 O at 2.38 Å [distorted GdO₆ trigonal prism; 6 more O at 3.20 Å]. Fe has 6 O (2 at 2.00, 2 at 2.06 and 2 at 2.07 Å) [FeO₆ octahedron, angles 76 to 102°]. B1 and B2 have 3 O at 1.38 to 1.39 Å. O1 and O2 have 1 B at 1.38 to 1.39 Å and 2 Fe at 2.06 to 2.07 Å. O3 has 1 B at 1.38 Å, 1 Fe at 2.00 Å (B–O–Fe 131°) and 1 Gd at 2.38 Å. The shortest Fe–Fe distance is 3.25 Å and Gd–Fe 3.82 Å.", "Formation energy: −2.466 eV per atom, from hcp Gd (space group P6_3/mmc, antiferromagnetic in PBE, unlike the real metal), Fe's fitted energy, α-rhombohedral B (space group R-3m) and O₂'s fitted energy.", "Magnetism: antiferromagnetic, with no net moment. Fe spins are opposed in all of the Fe–Fe pairs at 3.25 Å and in all at 4.41 Å. Gd spins are opposed in all of the Gd–Gd pairs at 6.14 Å and in none at 7.58 Å. The spins form alternating (001) layers, 2.6 Å apart. The moments within atomic spheres, whose radii are about 0.4 of each atom's shortest bond and so grow with it, are Gd ±6.82, Fe ±3.95, O3 ±0.06 μB.", "This is the lowest state found from ten collinear starts. On the structure relaxed from parallel spins, rougher runs with fewer k-points give the states these energies in meV per Gd or Fe atom, by the share of pairs that are opposed: this order (all of Fe–Fe at 3.24 Å, all at 4.42 Å and all of Fe–Gd at 3.82 Å), −33; all of Fe–Fe at 3.24 Å, all at 4.42 Å and none of Fe–Gd at 3.82 Å, −31; all of Fe–Fe at 3.24 Å, 1/3 at 4.42 Å and 2/3 of Fe–Gd at 3.82 Å, −29; Fe opposed to Gd (none of Fe–Fe at 3.24 Å, none at 4.42 Å and all of Fe–Gd at 3.82 Å), −2.2; parallel, 0. With each relaxed and with the full k-points, this state lies 34 meV per Gd or Fe atom below parallel spins. The list leaves out further states, from −22 up.", "Occupations of the d shells' natural orbitals, out of 1 for each spin, with U = 3.5 eV on Fe: Fe, majority 1.00 × 3, 0.99 × 2 and minority 0.27 × 2, 0.09 × 2, 0.07.", "Band gap (PBE+U): 2.04 eV, direct. That is in the zone of the magnetic cell, which is twice as large as the crystal's primitive cell and folds its bands."]}, "run_times": {"this_calculation": ["PBE+U single point, 14 runs (spin-polarised): from 10 s (20 atoms, 28 k-points, light settings) to 32 s (20 atoms, 54 k-points) on 4 vCPUs, summing to 4.0 min.", "PBE+U single point (40 atoms, 108 k-points, spin-polarised): 14 s on 16 vCPUs (AMD EPYC).", "PBE+U relaxation (20 atoms, 54 k-points, spin-polarised, 7 steps): 25 s on 4 vCPUs (AMD EPYC).", "PBE+U relaxation (40 atoms, 3×3×3 k-mesh, spin-polarised, 5 steps): 27 s on 16 vCPUs (Intel Xeon).", "PBE+U single point with band energies, 2 runs (40 atoms, 108 k-points, spin-polarised): 44 s (bands at 28 k-points) and 69 s (bands at 43 k-points) on 16 vCPUs.", "Together these used 59 vCPU-minutes."]}}